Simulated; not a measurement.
{"subject": "Diffusion of the O vacancy, at charge 0, along the (011) twin boundary of HfO2 (monoclinic)", "series": ["Vacancies, alone or with a guest, diffusing along the (011) twin boundary of HfO2 (monoclinic), in which the moving element or its charge changes", "Diffusion of the O vacancy, at charge 0, along grain boundaries of HfO2 (monoclinic), in which the boundary changes"], "method": "Plane-wave PAW r²SCAN, at a cutoff of 540 eV, with no spin–orbit coupling, zero-point energy, tunnelling or entropy. The periodic cell has 324 sites and one defect, 9.5 Å from its images. Its size is fixed, as are the atoms at its second boundary, 17.1 Å away on one side and 15.7 Å on the other side. The perfect crystal's cell has 240 sites, and meshes that are about as dense. A learned potential proposed the defect's forms and the hops between them, some of several atoms at once, within about 4.5 Å of the boundary. An optimiser of ours then relaxed on r²SCAN's forces the forms that might be lowest, and the forms and saddles of the lowest routes, aiming at 0.03 eV/Å, on 2 k-points and with a Gaussian smearing of 0.01 eV. Those runs had no spin. For some lesser hop it found only a path that stays under the route's top, and no saddle. Hops in which atoms pass from site to site in a ring round the cell were left out. Each relaxed hop was traced from end to end, in steps that move no atom by more than about 0.7 Å, so a short one may have no points but its ends and its top. No frequencies were calculated. Each energy is a single point on 2 k-points, with a search for lower electronic states, extrapolated from a smearing of 0.01 eV. In the hybrids that search is the program's lighter one. The other methods are such single points on r²SCAN's deciding structures, on 2 k-points, scaled to their own volume of HfO2: HSE06 (510 eV, lengths × 1), DD-PBE0 (510 eV, lengths × 1.001) and PBEsol (510 eV, lengths × 0.9974). Lengths, charges and moments are r²SCAN's. DD-PBE0 is a dielectric-dependent hybrid, whose share of exact exchange, 0.22, is one over r²SCAN's electronic permittivity of the host. Levels are means over the k-points, counted from the perfect crystal's valence edge. One with little share near the defect is the host's. A route is a chain of hops that carries the defect on without end, at least partly along the named direction, and its migration barrier is its highest point over that defect's lowest form. Of the host's atoms only O was sent from site to site, so forms and routes with antisites weren't sought, though any that turned up count. They could raise or lower the barrier. The clean boundary has the crystal's composition, and a strongly bound defect may mean that a real one doesn't. Each migration barrier counts from the lowest state in its own cell, so where the boundary binds the mover it can have a higher one than the crystal and still carry more.", "known_errors": "In random cases with a gap, a second search, twice as hard and on another potential, changed the easiest direction's value by 0.14 eV on average (10% of the mean value), and by over 0.1 eV in 2 of 12, and the other direction's by 0.05 eV on average (3% of the mean value), and by over 0.1 eV in 1 of 10. In tests, mostly of metals' grain boundaries, a new search in a cell of about twice the area changed the easiest direction's value by 0.15 eV on average (8% of the mean value), and by over 0.1 eV in 7 of 12, and the other direction's by 0.13 eV on average (6% of the mean value), and by over 0.1 eV in 3 of 11. One ordered boundary or interface at 0 K isn't a real one, which is more disordered and has many routes.", "lab_check": "This sort missed its lab check, of migration barriers in oxides. The mean error of r²SCAN was 2.69 eV for 6 measured activation energies, none in HfO₂ (75% of their size, with all of ours too low). Differences between movers in one oxide were off by 2.33 eV, or 166% of their measured size. A measured one can include the cost of forming the defect, which a migration barrier doesn't.", "clean_boundary": {"method": "r²SCAN", "crystal": "monoclinic", "disorientation_deg": 89.54, "energy_J_m2": 0.725, "excess_volume_A": -0.14, "roomiest_hole_radius_A": 2.13, "roomiest_hole_radius_in_the_bulk_A": 2.03, "repeat_in_coincidence_cells": 1, "found_by": "A search of 1,266 trials on interatomic potentials, ranked by the learned PET-MAD, varied the grains' slide, the boundary's number of atoms and its repeat, at the crystal's composition. r²SCAN relaxed the lowest candidates, and this is the lowest of those that ended soundly, or the simplest that ties with it. Another form lies within 3% of its energy.", "electron's_potential_in_the_upper_grain_over_the_lower_eV": -0.46, "parted_faces": "That work of separation is to the faces that its cut leaves. "}, "gap_of_the_perfect_crystal_eV": {"r²SCAN": 4.59, "HSE06": 5.68, "DD-PBE0": 6.15, "PBEsol": 4.0}, "doubts": ["Some of these results are doubtful; see the notes after them."], "in_the_perfect_crystal": [{"defect": "the O vacancy", "searched": {"PET-MAD": {"starts": 10, "forms": 2, "paths": 21}, "r²SCAN": {"forms": 2, "paths": 1, "further_tops_looked_at": 2}}, "forms": [{"form": "A", "emptiest_O_site_before_it_was_emptied": {"neighbours_A": {"Hf": [2.14, 2.16, 2.24, 2.25]}, "next_atom_beyond_those_A": 2.53, "Voronoi_volume_A3": 12.2}, "nearest_atom_to_that_site_now_A": 2.13, "levels": {"r²SCAN": {"highest_filled": {"eV": 2.48, "share_near_the_defect": 0.87}, "lowest_empty": {"eV": 4.56, "share_near_the_defect": 0.3}}, "HSE06": {"highest_filled": {"eV": 2.89, "share_near_the_defect": 0.88}, "lowest_empty": {"eV": 5.64, "share_near_the_defect": 0.34}}}, "over_the_lowest_form_eV": {"r²SCAN": 0.0}}, {"form": "B", "emptiest_O_site_before_it_was_emptied": {"neighbours_A": {"Hf": [2.04, 2.05, 2.14]}, "next_atom_beyond_those_A": 2.53, "Voronoi_volume_A3": 13.2}, "nearest_atom_to_that_site_now_A": 1.97, "levels": {"r²SCAN": {"highest_filled": {"eV": 3.01, "share_near_the_defect": 0.87}, "lowest_empty": {"eV": 4.75, "share_near_the_defect": 0.04}}}, "over_the_lowest_form_eV": {"r²SCAN": 0.08}}], "main_hops": [{"hop": 1, "between_forms": ["B", "B"], "atoms_that_move_A": [["O", 2.69]], "O_at_the_top": {"neighbours_A": {"Hf": [1.97, 2.22, 2.34]}, "next_atom_beyond_those_A": 2.64, "Voronoi_volume_A3": 14.1, "Bader_charge_e": -1.49, "moment_muB": 0.01}, "levels": {"r²SCAN": {"highest_filled": {"eV": 3.35, "share_near_the_defect": 0.87}, "lowest_empty": {"eV": 4.5, "share_near_the_defect": 0.75}}, "HSE06": {"highest_filled": {"eV": 3.92, "share_near_the_defect": 0.88}, "lowest_empty": {"eV": 5.53, "share_near_the_defect": 0.77}}}, "top_over_its_two_ends_eV": {"r²SCAN": [1.87, 1.87]}, "top_over_the_lowest_form_eV": {"r²SCAN": 1.95}}], "lowest_route_in_any_direction": {"hops_in_a_repeat": 2, "repeat_A": 5.29, "highest_hop": 1, "migration_barrier_eV": {"r²SCAN": 1.95, "HSE06": 2.09, "DD-PBE0": 2.08, "PBEsol": 1.78}}}], "at_the_boundary": [{"defect": "the O vacancy", "searched": {"PET-MAD": {"starts": 52, "forms": 17, "paths": 304}, "r²SCAN": {"forms": 14, "paths": 12, "further_tops_looked_at": 37}}, "forms": [{"form": "A", "emptiest_O_site_before_it_was_emptied": {"height_A": 0.35, "neighbours_A": {"Hf": [2.08, 2.14, 2.16, 2.21]}, "next_atom_beyond_those_A": 2.48, "Voronoi_volume_A3": 10.9}, "nearest_atom_to_that_site_now_A": 2.0, "levels": {"r²SCAN": {"highest_filled": {"eV": 2.51, "share_near_the_defect": 0.87}, "lowest_empty": {"eV": 4.56, "share_near_the_defect": 0.04}}, "HSE06": {"highest_filled": {"eV": 2.93, "share_near_the_defect": 0.88}, "lowest_empty": {"eV": 5.65, "share_near_the_defect": 0.04}}}, "over_the_lowest_form_eV": {"r²SCAN": 0.0}}, {"form": "B", "emptiest_O_site_before_it_was_emptied": {"height_A": 1.48, "neighbours_A": {"Hf": [2.11, 2.15, 2.16, 2.18], "O": [2.48, 2.54, 2.57, 2.57, 2.64, 2.67]}, "next_atom_beyond_those_A": 3.1, "Voronoi_volume_A3": 11.2}, "nearest_atom_to_that_site_now_A": 2.06, "levels": {"r²SCAN": {"highest_filled": {"eV": 2.33, "share_near_the_defect": 0.86}, "lowest_empty": {"eV": 4.52, "share_near_the_defect": 0.13}}}, "over_the_lowest_form_eV": {"r²SCAN": 0.19}}, {"form": "C", "emptiest_O_site_before_it_was_emptied": {"height_A": 0.13, "neighbours_A": {"Hf": [2.1, 2.13]}, "next_atom_beyond_those_A": 2.4, "Voronoi_volume_A3": 13.0}, "nearest_atom_to_that_site_now_A": 2.07, "levels": {"r²SCAN": {"highest_filled": {"eV": 3.05, "share_near_the_defect": 0.86}, "lowest_empty": {"eV": 4.53, "share_near_the_defect": 0.44}}}, "over_the_lowest_form_eV": {"r²SCAN": 0.37}}, {"form": "D", "emptiest_O_site_before_it_was_emptied": {"height_A": 4.05, "neighbours_A": {"Hf": [2.15, 2.21, 2.22, 2.23]}, "next_atom_beyond_those_A": 2.52, "Voronoi_volume_A3": 11.9}, "nearest_atom_to_that_site_now_A": 2.16, "levels": {"r²SCAN": {"highest_filled": {"eV": 2.8, "share_near_the_defect": 0.86}, "lowest_empty": {"eV": 4.57, "share_near_the_defect": 0.0}}}, "over_the_lowest_form_eV": {"r²SCAN": 0.43}}, {"form": "E", "emptiest_O_site_before_it_was_emptied": {"height_A": 0.26, "neighbours_A": {"Hf": [2.17, 2.21, 2.24, 2.38], "O": [2.61, 2.64, 2.65, 2.71]}, "next_atom_beyond_those_A": 2.8, "Voronoi_volume_A3": 13.0}, "nearest_atom_to_that_site_now_A": 1.97, "host_atoms_well_off_their_sites": 1, "levels": {"r²SCAN": {"highest_filled": {"eV": 2.37, "share_near_the_defect": 0.87}, "lowest_empty": {"eV": 4.52, "share_near_the_defect": 0.57}}}, "over_the_lowest_form_eV": {"r²SCAN": 0.45}}, {"form": "F", "emptiest_O_site_before_it_was_emptied": {"height_A": 1.53, "neighbours_A": {"Hf": [2.12, 2.13, 2.26, 2.27]}, "next_atom_beyond_those_A": 2.59, "Voronoi_volume_A3": 12.2}, "nearest_atom_to_that_site_now_A": 2.1, "levels": {"r²SCAN": {"highest_filled": {"eV": 2.32, "share_near_the_defect": 0.87}, "lowest_empty": {"eV": 4.4, "share_near_the_defect": 0.64}}}, "over_the_lowest_form_eV": {"r²SCAN": 0.52}}, {"form": "G", "emptiest_O_site_before_it_was_emptied": {"height_A": 0.26, "neighbours_A": {"Hf": [2.17, 2.21, 2.24, 2.38], "O": [2.61, 2.64, 2.65, 2.71]}, "next_atom_beyond_those_A": 2.8, "Voronoi_volume_A3": 13.0}, "nearest_atom_to_that_site_now_A": 2.02, "levels": {"r²SCAN": {"highest_filled": {"eV": 2.42, "share_near_the_defect": 0.86}, "lowest_empty": {"eV": 4.54, "share_near_the_defect": 0.1}}}, "over_the_lowest_form_eV": {"r²SCAN": 0.55}}, {"form": "H", "emptiest_O_site_before_it_was_emptied": {"height_A": 3.0, "neighbours_A": {"Hf": [2.01, 2.1, 2.15]}, "next_atom_beyond_those_A": 2.52, "Voronoi_volume_A3": 12.7}, "nearest_atom_to_that_site_now_A": 2.0, "levels": {"r²SCAN": {"highest_filled": {"eV": 3.09, "share_near_the_defect": 0.86}, "lowest_empty": {"eV": 4.58, "share_near_the_defect": 0.01}}}, "over_the_lowest_form_eV": {"r²SCAN": 0.58}}, {"form": "I", "emptiest_O_site_before_it_was_emptied": {"height_A": 0.91, "neighbours_A": {"Hf": [2.02, 2.22, 2.33], "O": [2.47, 2.58]}, "next_atom_beyond_those_A": 2.68, "Voronoi_volume_A3": 12.8}, "nearest_atom_to_that_site_now_A": 1.69, "host_atoms_well_off_their_sites": 1, "levels": {"r²SCAN": {"highest_filled": {"eV": 3.87, "share_near_the_defect": 0.01}, "lowest_empty": {"eV": 4.63, "share_near_the_defect": 0.07}}}, "over_the_lowest_form_eV": {"r²SCAN": 0.95}}], "main_hops": [{"hop": 1, "between_forms": ["H", "A"], "atoms_that_move_A": [["O", 2.85], ["O", 2.37]], "O_at_the_top": {"height_A": 1.33, "neighbours_A": {"Hf": [2.01, 2.2, 2.34], "O": [2.51]}, "next_atom_beyond_those_A": 2.64, "Voronoi_volume_A3": 14.5, "Bader_charge_e": -1.4, "moment_muB": 0.02}, "levels": {"r²SCAN": {"highest_filled": {"eV": 3.7, "share_near_the_defect": 0.89}, "lowest_empty": {"eV": 4.57, "share_near_the_defect": 0.07}}}, "top_over_its_two_ends_eV": {"r²SCAN": [1.38, 1.96]}, "top_over_the_lowest_form_eV": {"r²SCAN": 1.96}}, {"hop": 2, "between_forms": ["A", "A"], "atoms_that_move_A": [["O", 2.51], ["O", 2.35]], "O_at_the_top": {"height_A": 0.28, "neighbours_A": {"Hf": [2.02, 2.07, 2.16]}, "next_atom_beyond_those_A": 2.53, "Voronoi_volume_A3": 13.4, "Bader_charge_e": -1.44, "moment_muB": 0.03}, "levels": {"r²SCAN": {"highest_filled": {"eV": 4.09, "share_near_the_defect": 0.82}, "lowest_empty": {"eV": 4.44, "share_near_the_defect": 0.57}}, "HSE06": {"highest_filled": {"eV": 4.77, "share_near_the_defect": 0.85}, "lowest_empty": {"eV": 5.53, "share_near_the_defect": 0.58}}}, "top_over_its_two_ends_eV": {"r²SCAN": [2.03, 2.03]}, "top_over_the_lowest_form_eV": {"r²SCAN": 2.03}}, {"hop": 3, "between_forms": ["I", "H"], "atoms_that_move_A": [["O", 2.68], ["O", 2.61], ["O", 0.86]], "O_at_the_top": {"height_A": 2.43, "neighbours_A": {"Hf": [1.98, 2.14]}, "next_atom_beyond_those_A": 2.41, "Voronoi_volume_A3": 13.3, "Bader_charge_e": -1.36}, "levels": {"r²SCAN": {"highest_filled": {"eV": 4.3, "share_near_the_defect": 0.59}, "lowest_empty": {"eV": 4.6, "share_near_the_defect": 0.01}}, "HSE06": {"highest_filled": {"eV": 4.96, "share_near_the_defect": 0.61}, "lowest_empty": {"eV": 5.69, "share_near_the_defect": 0.01}}}, "top_over_its_two_ends_eV": {"r²SCAN": [1.47, 1.84]}, "top_over_the_lowest_form_eV": {"r²SCAN": 2.42}}], "lowest_route_along_[100]": {"hops_in_a_repeat": 1, "repeat_A": {"[100]": 5.11, "normal to [100]": 0.0}, "highest_hop": 2, "migration_barrier_eV": {"r²SCAN": 2.03, "HSE06": 2.15, "DD-PBE0": 2.15, "PBEsol": 1.86}}, "lowest_route_along_the_normal_to_[100]": {"hops_in_a_repeat": 3, "repeat_A": {"[100]": 0.87, "normal to [100]": 7.36}, "highest_hop": 3, "migration_barrier_eV": {"r²SCAN": 2.42, "HSE06": 2.47, "DD-PBE0": 2.47, "PBEsol": 2.23}}}], "result": {"in the perfect crystal": {"migration_barrier_eV": {"r²SCAN": 1.95, "HSE06": 2.09, "DD-PBE0": 2.08, "PBEsol": 1.78}}, "along [100]": {"migration_barrier_eV": {"r²SCAN": 2.03, "HSE06": 2.15, "DD-PBE0": 2.15, "PBEsol": 1.86}}, "along the normal to [100]": {"migration_barrier_eV": {"r²SCAN": 2.42, "HSE06": 2.47, "DD-PBE0": 2.47, "PBEsol": 2.23}}, "segregation_energy_eV_negative_if_bound": {"r²SCAN": -0.54, "HSE06": -0.5, "DD-PBE0": -0.5, "PBEsol": -0.53}, "easiest_top_over_the_lowest_state_in_the_perfect_crystal_eV": {"r²SCAN": 1.5, "HSE06": 1.65, "DD-PBE0": 1.64, "PBEsol": 1.33}, "easiest_direction_less_the_perfect_crystal_eV": {"r²SCAN": 0.08, "HSE06": 0.06, "DD-PBE0": 0.06, "PBEsol": 0.08}, "agreement": "The methods agree on the sign. In r²SCAN, HSE06, DD-PBE0 and PBEsol the migration barrier is higher along the boundary. They span 0.02 eV, or 25% of the largest.", "with_the_segregation_energy_counted": {"about": "That difference plus the segregation energy is the change in the activation energy of the flux that this defect carries, while it's dilute and in equilibrium with the perfect crystal. A strongly bound one soon fills its sites, and then gains less. Another defect may carry more.", "easiest_direction_less_the_perfect_crystal_eV": {"r²SCAN": -0.45, "HSE06": -0.44, "DD-PBE0": -0.44, "PBEsol": -0.45}, "agreement": "The methods agree on the sign. In r²SCAN, HSE06, DD-PBE0 and PBEsol that flux has a lower activation energy along the boundary. They span 0.01 eV, or 2% of the largest."}, "log10_rates": {"about": "The common logarithm of (kT/h) exp(−E/kT), per second, with that migration barrier as E. The prefactor is assumed, and entropies and correlation are left out, so it may be off by a few powers of ten. It's for a defect that is already there.", "at_400_C": {"easiest direction": {"r²SCAN": -2.1, "HSE06": -2.9, "DD-PBE0": -2.9, "PBEsol": -0.8, "spread": 2.1}, "perfect crystal": {"r²SCAN": -1.5, "HSE06": -2.5, "DD-PBE0": -2.4, "PBEsol": -0.2, "spread": 2.3}}, "at_1000_C": {"easiest direction": {"r²SCAN": 5.4, "HSE06": 4.9, "DD-PBE0": 4.9, "PBEsol": 6.1, "spread": 1.2}, "perfect crystal": {"r²SCAN": 5.7, "HSE06": 5.2, "DD-PBE0": 5.2, "PBEsol": 6.4, "spread": 1.2}}}}, "structures": {"of": "the O vacancy, at the boundary, relaxed in r²SCAN", "cell_A": [[9.3556, -7.3571, 0.0], [5.9847, 7.3571, 0.0], [-0.0218, 0.1695, 32.8333]], "boundary_at_z_A": 16.42, "symbols": "Hf Hf Hf Hf Hf Hf Hf Hf Hf Hf Hf Hf O O O O O O O O O O O O O O O O O O O O O O O O O O O Hf Hf Hf Hf Hf Hf Hf Hf Hf Hf Hf Hf Hf Hf Hf Hf Hf Hf Hf Hf Hf Hf Hf Hf Hf Hf Hf Hf Hf Hf Hf Hf Hf Hf Hf Hf Hf Hf Hf Hf Hf Hf Hf Hf Hf Hf Hf Hf Hf Hf Hf Hf Hf Hf Hf Hf Hf Hf Hf Hf Hf Hf Hf Hf Hf Hf Hf Hf Hf Hf Hf Hf Hf Hf Hf Hf Hf Hf Hf Hf Hf Hf Hf Hf Hf Hf Hf Hf Hf Hf Hf Hf Hf Hf Hf Hf O O O O O O O O O O O O O O O O O O O O O O O O O O O O O O O O O O O O O O O O O O O O O O O O O O O O O O O O O O O O O O O O O O O O O O O O O O O O O O O O O O O O O O O O O O O O O O O O O O O O O O O O O O O O O O O O O O O O O O O O O O O O O O O O O O O O O O O O O O O O O O O O O O O O O O O O O O O O O O O O O O O O O O O O O O O O O O O O O O O O O O O O O O O O", "lowest_form_A": [[5.15, 6.66, 30.52], [4.84, 2.72, 30.76], [2.14, 1.22, 32.44], [2.81, 4.78, 32.51], [10.27, 6.66, 30.52], [9.95, 2.72, 30.76], [7.25, 1.22, 32.44], [7.92, 4.78, 32.51], [15.38, 6.66, 30.52], [15.07, 2.72, 30.76], [12.37, 1.22, 32.44], [13.04, 4.78, 32.51], [0.29, 0.62, 0.23], [1.7, 5.39, 1.12], [0.68, 0.89, 30.3], [4.06, 4.68, 30.62], [3.3, 1.21, 30.68], [1.67, 5.6, 31.04], [1.12, 3.09, 32.28], [4.02, 6.58, 32.41], [3.61, 2.86, 32.51], [5.4, 0.62, 0.23], [6.82, 5.39, 1.12], [5.79, 0.89, 30.3], [9.18, 4.68, 30.62], [8.42, 1.21, 30.68], [6.78, 5.6, 31.04], [6.23, 3.09, 32.28], [9.13, 6.58, 32.41], [8.73, 2.86, 32.51], [10.51, 0.62, 0.23], [11.93, 5.39, 1.12], [10.91, 0.89, 30.3], [14.29, 4.68, 30.62], [13.53, 1.21, 30.68], [11.9, 5.6, 31.04], [11.35, 3.09, 32.28], [14.25, 6.58, 32.41], [13.84, 2.86, 32.51], [4.77, 2.35, 1.48], [5.2, 6.48, 1.66], [2.54, 4.57, 2.97], [2.06, 1.17, 3.36], [4.77, 6.12, 5.07], [4.31, 2.76, 5.43], [1.67, 0.92, 6.67], [2.11, 4.91, 6.94], [3.88, 2.45, 8.81], [4.32, 6.44, 9.07], [1.68, 4.6, 10.32], [1.22, 1.25, 10.69], [3.92, 6.18, 12.39], [3.45, 2.8, 12.79], [0.79, 0.86, 14.09], [1.19, 5.0, 14.36], [3.17, 2.84, 16.08], [3.8, 6.27, 16.12], [1.12, 4.82, 17.76], [0.81, 0.86, 18.03], [3.44, 2.69, 19.4], [3.83, 6.09, 19.72], [1.19, 1.24, 21.49], [1.63, 4.61, 21.82], [4.31, 6.51, 23.06], [3.87, 2.52, 23.37], [2.08, 5.01, 25.2], [1.64, 1.02, 25.5], [4.33, 2.91, 26.74], [4.76, 6.29, 27.07], [2.13, 1.43, 28.86], [2.52, 4.84, 29.17], [9.89, 2.35, 1.48], [10.31, 6.48, 1.66], [7.65, 4.57, 2.97], [7.18, 1.17, 3.36], [9.89, 6.12, 5.07], [9.43, 2.76, 5.43], [6.78, 0.92, 6.67], [7.23, 4.91, 6.93], [9.0, 2.45, 8.81], [9.44, 6.44, 9.07], [6.79, 4.6, 10.31], [6.33, 1.24, 10.68], [9.06, 6.2, 12.38], [8.58, 2.78, 12.76], [5.89, 0.89, 14.08], [6.37, 5.01, 14.21], [8.26, 2.75, 16.06], [8.93, 6.32, 16.13], [6.22, 4.81, 17.83], [5.91, 0.87, 18.06], [8.56, 2.68, 19.4], [8.94, 6.1, 19.71], [6.31, 1.23, 21.5], [6.74, 4.62, 21.82], [9.43, 6.5, 23.06], [8.98, 2.52, 23.36], [7.2, 5.01, 25.2], [6.76, 1.02, 25.5], [9.44, 2.91, 26.74], [9.87, 6.29, 27.07], [7.24, 1.43, 28.86], [7.63, 4.84, 29.17], [15.0, 2.35, 1.48], [15.42, 6.48, 1.66], [12.76, 4.57, 2.97], [12.29, 1.17, 3.36], [15.0, 6.12, 5.07], [14.54, 2.76, 5.43], [11.9, 0.92, 6.67], [12.34, 4.91, 6.94], [14.11, 2.45, 8.81], [14.56, 6.44, 9.07], [11.91, 4.6, 10.32], [11.45, 1.24, 10.68], [14.16, 6.18, 12.39], [13.69, 2.8, 12.78], [11.02, 0.86, 14.09], [11.44, 5.01, 14.27], [13.36, 2.72, 16.05], [14.04, 6.33, 16.14], [11.34, 4.8, 17.81], [11.01, 0.84, 18.03], [13.66, 2.69, 19.38], [14.06, 6.1, 19.71], [11.42, 1.23, 21.49], [11.86, 4.61, 21.82], [14.54, 6.5, 23.06], [14.1, 2.52, 23.37], [12.31, 5.01, 25.2], [11.87, 1.02, 25.5], [14.55, 2.91, 26.74], [14.99, 6.29, 27.07], [12.35, 1.43, 28.86], [12.74, 4.84, 29.17], [3.03, 0.94, 1.43], [4.08, 4.46, 1.46], [1.39, 2.93, 2.32], [0.2, 0.62, 2.7], [3.58, 6.49, 3.21], [3.67, 2.71, 3.37], [0.76, 5.45, 3.48], [0.99, 1.93, 4.92], [3.17, 4.63, 5.0], [3.24, 0.8, 5.16], [1.4, 6.71, 5.98], [5.46, 4.35, 6.04], [2.75, 2.87, 6.92], [3.68, 6.39, 7.05], [5.02, 1.81, 7.23], [0.97, 5.55, 8.51], [2.32, 0.97, 8.7], [3.25, 4.5, 8.83], [0.53, 3.01, 9.71], [4.59, 0.65, 9.77], [2.76, 6.56, 10.59], [2.82, 2.72, 10.74], [5.0, 5.43, 10.83], [5.22, 1.92, 12.26], [2.33, 4.64, 12.36], [2.41, 0.88, 12.57], [5.8, 6.75, 13.04], [4.61, 4.44, 13.44], [1.93, 2.98, 14.36], [2.92, 6.37, 14.32], [4.28, 1.98, 14.63], [5.69, 6.66, 15.5], [1.92, 0.94, 16.15], [4.69, 4.39, 16.39], [4.28, 1.92, 17.55], [2.66, 6.27, 17.85], [1.92, 2.89, 17.9], [5.28, 6.64, 18.28], [4.68, 4.25, 19.09], [2.32, 0.8, 19.59], [2.28, 4.65, 19.82], [5.07, 1.51, 19.92], [5.13, 5.77, 21.24], [2.77, 2.68, 21.42], [2.74, 6.58, 21.6], [0.39, 3.07, 22.23], [4.67, 0.69, 22.63], [3.21, 4.54, 23.28], [2.31, 1.06, 23.48], [0.84, 5.4, 23.64], [5.12, 2.12, 24.92], [3.65, 6.47, 25.09], [2.75, 2.98, 25.28], [1.28, 6.83, 25.94], [5.57, 4.46, 26.34], [3.21, 0.95, 26.96], [3.19, 4.84, 27.15], [0.83, 1.77, 27.33], [0.88, 6.0, 28.66], [3.68, 2.87, 28.75], [3.63, 6.73, 28.96], [1.3, 3.27, 29.52], [8.14, 0.94, 1.43], [9.2, 4.46, 1.46], [6.5, 2.93, 2.32], [5.31, 0.62, 2.7], [8.69, 6.49, 3.21], [8.79, 2.71, 3.37], [5.88, 5.45, 3.48], [6.1, 1.93, 4.92], [8.28, 4.63, 5.0], [8.35, 0.8, 5.16], [6.52, 6.71, 5.98], [10.57, 4.35, 6.04], [7.86, 2.87, 6.92], [8.79, 6.4, 7.04], [10.14, 1.81, 7.23], [6.09, 5.55, 8.51], [7.43, 0.97, 8.7], [8.36, 4.5, 8.82], [5.65, 3.01, 9.7], [9.71, 0.65, 9.76], [7.88, 6.57, 10.59], [7.94, 2.73, 10.74], [10.12, 5.43, 10.82], [10.34, 1.89, 12.27], [7.44, 4.66, 12.36], [7.52, 0.87, 12.53], [10.91, 6.74, 13.05], [9.72, 4.43, 13.41], [7.02, 2.9, 14.27], [8.09, 6.41, 14.3], [9.4, 1.96, 14.63], [10.81, 6.74, 15.52], [7.41, 4.66, 16.07], [7.06, 0.95, 16.15], [9.94, 4.44, 16.28], [9.4, 1.93, 17.53], [7.77, 6.31, 17.89], [7.0, 2.84, 17.95], [10.39, 6.63, 18.27], [9.77, 4.26, 19.04], [7.44, 0.79, 19.61], [7.38, 4.66, 19.81], [10.19, 1.52, 19.9], [10.24, 5.75, 21.24], [7.88, 2.69, 21.41], [7.86, 6.58, 21.6], [5.5, 3.07, 22.23], [9.78, 0.69, 22.61], [8.32, 4.54, 23.28], [7.42, 1.06, 23.48], [5.95, 5.4, 23.64], [10.23, 2.12, 24.92], [8.76, 6.46, 25.09], [7.87, 2.98, 25.28], [6.4, 6.83, 25.94], [10.68, 4.46, 26.34], [8.32, 0.95, 26.96], [8.3, 4.84, 27.15], [5.94, 1.77, 27.33], [6.0, 6.0, 28.66], [8.8, 2.87, 28.75], [8.74, 6.73, 28.96], [6.41, 3.27, 29.52], [13.26, 0.94, 1.43], [14.31, 4.46, 1.46], [11.62, 2.93, 2.32], [10.42, 0.62, 2.7], [13.8, 6.49, 3.21], [13.9, 2.71, 3.37], [10.99, 5.45, 3.48], [11.22, 1.93, 4.92], [13.4, 4.63, 5.0], [13.46, 0.8, 5.16], [11.63, 6.71, 5.98], [15.69, 4.35, 6.04], [12.98, 2.86, 6.92], [13.9, 6.39, 7.05], [15.25, 1.81, 7.23], [11.2, 5.55, 8.51], [12.54, 0.97, 8.7], [13.47, 4.49, 8.83], [10.76, 3.01, 9.71], [14.82, 0.65, 9.77], [12.98, 6.56, 10.58], [13.05, 2.73, 10.75], [15.24, 5.44, 10.83], [15.47, 1.92, 12.28], [12.54, 4.65, 12.37], [12.64, 0.85, 12.56], [15.99, 6.74, 13.11], [14.82, 4.42, 13.42], [12.13, 2.9, 14.28], [13.19, 6.42, 14.32], [14.51, 1.94, 14.63], [15.96, 6.76, 15.6], [12.6, 4.66, 16.08], [12.16, 0.95, 16.14], [15.14, 4.46, 16.19], [14.52, 1.93, 17.52], [12.88, 6.33, 17.89], [12.11, 2.83, 17.94], [15.51, 6.65, 18.29], [14.86, 4.26, 18.97], [12.55, 0.77, 19.58], [12.49, 4.65, 19.81], [15.3, 1.54, 19.9], [15.35, 5.73, 21.23], [13.0, 2.68, 21.4], [12.97, 6.57, 21.61], [10.62, 3.06, 22.22], [14.9, 0.7, 22.62], [13.43, 4.54, 23.28], [12.53, 1.06, 23.48], [11.06, 5.4, 23.64], [15.34, 2.12, 24.92], [13.87, 6.46, 25.09], [12.98, 2.98, 25.28], [11.51, 6.83, 25.94], [15.79, 4.46, 26.34], [13.44, 0.95, 26.96], [13.41, 4.84, 27.15], [11.05, 1.77, 27.33], [11.11, 6.0, 28.66], [13.91, 2.87, 28.75], [13.85, 6.73, 28.96], [11.52, 3.27, 29.52]], "top_of_the_easiest_route_A": [[5.15, 6.66, 30.52], [4.84, 2.72, 30.76], [2.14, 1.22, 32.44], [2.81, 4.78, 32.51], [10.27, 6.66, 30.52], [9.95, 2.72, 30.76], [7.25, 1.22, 32.44], [7.92, 4.78, 32.51], [15.38, 6.66, 30.52], [15.07, 2.72, 30.76], [12.37, 1.22, 32.44], [13.04, 4.78, 32.51], [0.29, 0.62, 0.23], [1.7, 5.39, 1.12], [0.68, 0.89, 30.3], [4.06, 4.68, 30.62], [3.3, 1.21, 30.68], [1.67, 5.6, 31.04], [1.12, 3.09, 32.28], [4.02, 6.58, 32.41], [3.61, 2.86, 32.51], [5.4, 0.62, 0.23], [6.82, 5.39, 1.12], [5.79, 0.89, 30.3], [9.18, 4.68, 30.62], [8.42, 1.21, 30.68], [6.78, 5.6, 31.04], [6.23, 3.09, 32.28], [9.13, 6.58, 32.41], [8.73, 2.86, 32.51], [10.51, 0.62, 0.23], [11.93, 5.39, 1.12], [10.91, 0.89, 30.3], [14.29, 4.68, 30.62], [13.53, 1.21, 30.68], [11.9, 5.6, 31.04], [11.35, 3.09, 32.28], [14.25, 6.58, 32.41], [13.84, 2.86, 32.51], [4.77, 2.35, 1.48], [5.19, 6.48, 1.66], [2.53, 4.57, 2.96], [2.06, 1.17, 3.35], [4.77, 6.12, 5.06], [4.31, 2.76, 5.42], [1.66, 0.93, 6.66], [2.11, 4.92, 6.92], [3.87, 2.46, 8.8], [4.32, 6.45, 9.05], [1.68, 4.61, 10.29], [1.22, 1.26, 10.67], [3.96, 6.22, 12.35], [3.44, 2.83, 12.8], [0.8, 0.92, 14.07], [1.28, 4.97, 14.17], [3.08, 2.84, 16.05], [3.72, 6.07, 16.01], [1.21, 4.84, 18.07], [0.82, 0.88, 18.07], [3.48, 2.67, 19.42], [3.89, 6.12, 19.76], [1.2, 1.24, 21.51], [1.64, 4.61, 21.87], [4.32, 6.51, 23.09], [3.88, 2.51, 23.38], [2.09, 5.01, 25.22], [1.65, 1.02, 25.51], [4.33, 2.91, 26.75], [4.76, 6.29, 27.08], [2.13, 1.43, 28.86], [2.52, 4.84, 29.17], [9.88, 2.35, 1.48], [10.31, 6.48, 1.66], [7.65, 4.57, 2.96], [7.17, 1.17, 3.35], [9.88, 6.12, 5.06], [9.42, 2.76, 5.42], [6.77, 0.93, 6.66], [7.22, 4.91, 6.91], [8.99, 2.45, 8.79], [9.43, 6.45, 9.05], [6.79, 4.61, 10.27], [6.32, 1.25, 10.66], [9.03, 6.21, 12.35], [8.55, 2.8, 12.74], [5.86, 0.91, 14.04], [6.39, 5.03, 14.17], [8.27, 2.77, 16.05], [8.93, 6.33, 16.13], [6.22, 4.82, 17.86], [5.88, 0.89, 18.07], [8.56, 2.7, 19.4], [8.95, 6.1, 19.71], [6.33, 1.24, 21.52], [6.76, 4.62, 21.84], [9.43, 6.5, 23.07], [8.99, 2.51, 23.38], [7.2, 5.0, 25.21], [6.76, 1.02, 25.51], [9.44, 2.91, 26.75], [9.88, 6.29, 27.07], [7.24, 1.43, 28.86], [7.63, 4.84, 29.17], [15.0, 2.35, 1.48], [15.42, 6.48, 1.66], [12.76, 4.57, 2.96], [12.29, 1.17, 3.35], [15.0, 6.12, 5.06], [14.54, 2.76, 5.42], [11.89, 0.93, 6.66], [12.33, 4.91, 6.92], [14.11, 2.46, 8.79], [14.54, 6.44, 9.06], [11.9, 4.61, 10.3], [11.45, 1.25, 10.64], [14.13, 6.18, 12.37], [13.66, 2.8, 12.76], [10.97, 0.87, 14.0], [11.42, 5.0, 14.28], [13.17, 2.52, 16.04], [13.92, 6.44, 16.07], [11.37, 4.82, 17.8], [11.01, 0.84, 18.09], [13.65, 2.69, 19.39], [14.02, 6.12, 19.73], [11.43, 1.24, 21.51], [11.86, 4.61, 21.83], [14.54, 6.5, 23.07], [14.1, 2.52, 23.38], [12.32, 5.01, 25.21], [11.87, 1.02, 25.52], [14.56, 2.91, 26.75], [14.99, 6.29, 27.07], [12.36, 1.43, 28.86], [12.74, 4.84, 29.17], [3.03, 0.94, 1.43], [4.08, 4.46, 1.45], [1.39, 2.93, 2.31], [0.19, 0.62, 2.69], [3.57, 6.49, 3.2], [3.67, 2.71, 3.36], [0.76, 5.45, 3.47], [0.99, 1.94, 4.91], [3.17, 4.63, 4.99], [3.23, 0.8, 5.15], [1.4, 6.71, 5.96], [5.45, 4.36, 6.03], [2.74, 2.87, 6.91], [3.67, 6.4, 7.03], [5.01, 1.81, 7.22], [0.97, 5.56, 8.5], [2.31, 0.97, 8.68], [3.24, 4.51, 8.8], [0.54, 3.01, 9.67], [4.58, 0.66, 9.75], [2.76, 6.57, 10.56], [2.81, 2.74, 10.73], [5.01, 5.45, 10.79], [5.21, 1.91, 12.25], [2.35, 4.66, 12.32], [2.4, 0.87, 12.5], [5.81, 6.78, 13.01], [4.67, 4.48, 13.36], [1.81, 2.82, 14.21], [2.87, 6.46, 14.22], [4.24, 1.98, 14.63], [5.6, 6.55, 15.52], [1.86, 0.94, 16.15], [4.61, 4.33, 16.57], [4.24, 1.89, 17.55], [2.75, 6.3, 17.88], [1.9, 2.83, 18.04], [5.41, 6.66, 18.46], [4.71, 4.24, 19.17], [2.32, 0.77, 19.65], [2.31, 4.67, 19.87], [5.07, 1.47, 19.93], [5.15, 5.78, 21.29], [2.77, 2.69, 21.43], [2.76, 6.58, 21.63], [0.41, 3.07, 22.27], [4.68, 0.69, 22.63], [3.22, 4.55, 23.31], [2.32, 1.06, 23.49], [0.85, 5.42, 23.66], [5.12, 2.12, 24.93], [3.65, 6.47, 25.11], [2.75, 2.98, 25.3], [1.29, 6.83, 25.96], [5.57, 4.46, 26.36], [3.22, 0.95, 26.97], [3.19, 4.84, 27.16], [0.83, 1.77, 27.34], [0.88, 6.0, 28.66], [3.69, 2.87, 28.76], [3.63, 6.73, 28.96], [1.3, 3.27, 29.53], [8.14, 0.94, 1.43], [9.2, 4.46, 1.45], [6.5, 2.93, 2.31], [5.3, 0.62, 2.69], [8.69, 6.49, 3.2], [8.78, 2.71, 3.36], [5.87, 5.45, 3.47], [6.1, 1.94, 4.91], [8.28, 4.63, 4.99], [8.35, 0.8, 5.15], [6.52, 6.71, 5.95], [10.56, 4.36, 6.03], [7.86, 2.86, 6.91], [8.79, 6.4, 7.03], [10.13, 1.81, 7.21], [6.08, 5.56, 8.48], [7.42, 0.97, 8.69], [8.36, 4.5, 8.8], [5.64, 3.02, 9.69], [9.7, 0.66, 9.75], [7.86, 6.57, 10.55], [7.92, 2.74, 10.72], [10.11, 5.44, 10.81], [10.32, 1.93, 12.22], [7.45, 4.67, 12.32], [7.5, 0.88, 12.51], [10.86, 6.74, 13.07], [9.69, 4.44, 13.41], [7.02, 2.93, 14.26], [8.08, 6.45, 14.3], [9.35, 1.93, 14.6], [10.85, 6.7, 15.57], [7.42, 4.66, 16.07], [7.03, 0.98, 16.12], [10.0, 4.42, 16.23], [9.37, 1.9, 17.53], [7.81, 6.33, 17.88], [7.0, 2.85, 17.94], [10.41, 6.62, 18.28], [9.78, 4.26, 18.99], [7.45, 0.81, 19.63], [7.4, 4.65, 19.82], [10.2, 1.58, 19.93], [10.24, 5.73, 21.25], [7.89, 2.7, 21.42], [7.86, 6.57, 21.63], [5.51, 3.06, 22.23], [9.78, 0.68, 22.61], [8.33, 4.54, 23.3], [7.42, 1.05, 23.48], [5.96, 5.39, 23.67], [10.23, 2.11, 24.93], [8.76, 6.46, 25.1], [7.87, 2.98, 25.29], [6.4, 6.83, 25.95], [10.68, 4.46, 26.35], [8.33, 0.95, 26.97], [8.3, 4.84, 27.16], [5.94, 1.76, 27.34], [6.0, 6.01, 28.66], [8.8, 2.87, 28.76], [8.74, 6.73, 28.96], [6.41, 3.27, 29.52], [13.26, 0.94, 1.43], [14.31, 4.46, 1.45], [11.62, 2.93, 2.31], [10.42, 0.62, 2.69], [13.8, 6.49, 3.2], [13.9, 2.71, 3.36], [10.98, 5.45, 3.47], [11.22, 1.94, 4.91], [13.4, 4.63, 4.99], [13.46, 0.8, 5.14], [11.63, 6.71, 5.96], [15.68, 4.36, 6.04], [12.97, 2.87, 6.91], [13.9, 6.4, 7.04], [15.24, 1.81, 7.21], [11.2, 5.56, 8.5], [12.53, 0.98, 8.68], [13.46, 4.5, 8.8], [10.75, 3.02, 9.67], [14.81, 0.66, 9.75], [12.97, 6.56, 10.57], [13.04, 2.75, 10.72], [15.22, 5.42, 10.81], [15.43, 1.94, 12.24], [12.52, 4.64, 12.36], [12.62, 0.89, 12.49], [15.98, 6.75, 12.99], [14.8, 4.43, 13.45], [12.06, 2.89, 14.26], [13.1, 6.43, 14.26], [14.44, 1.91, 14.63], [15.76, 6.59, 15.49], [12.79, 4.58, 16.09], [11.94, 0.9, 16.11], [17.07, 4.51, 16.14], [14.5, 1.95, 17.49], [12.88, 6.36, 17.9], [12.07, 2.8, 17.94], [15.59, 6.66, 18.41], [14.8, 4.3, 18.92], [12.56, 0.79, 19.62], [12.48, 4.65, 19.8], [15.31, 1.62, 19.92], [15.34, 5.7, 21.24], [13.0, 2.7, 21.42], [12.97, 6.57, 21.61], [10.63, 3.06, 22.26], [14.9, 0.7, 22.64], [13.44, 4.55, 23.29], [12.54, 1.06, 23.49], [11.07, 5.4, 23.65], [15.34, 2.12, 24.94], [13.88, 6.47, 25.1], [12.98, 2.98, 25.3], [11.52, 6.83, 25.95], [15.8, 4.46, 26.35], [13.44, 0.95, 26.97], [13.42, 4.84, 27.16], [11.06, 1.77, 27.34], [11.11, 6.0, 28.66], [13.91, 2.87, 28.76], [13.85, 6.73, 28.96], [11.52, 3.27, 29.53]]}, "notes_on_the_results": {"doubts": ["For the O vacancy, at the boundary: the final single point at its highest point along [100] is magnetic, which lowers it by 0.20 eV in r²SCAN and 0.06 eV in PBEsol, and it wasn't relaxed in that state.", "For the O vacancy, in the perfect crystal: the final single point at its highest point in any direction is magnetic, which lowers it by 0.13 eV in r²SCAN, 0.20 eV in HSE06 and 0.21 eV in DD-PBE0, and it wasn't relaxed in that state."]}, "run_times": ["search for forms and paths on the learned potential PET-MAD, 3 runs (323 atoms): 58 to 6,844 s each on 16 vCPUs (AMD EPYC, AMD EPYC 9755).", "r²SCAN relaxations of forms, paths and saddles in the DFT code, 34 runs (323 atoms): 417 to 8,737 s each on 32 vCPUs (AMD EPYC, AMD EPYC 9755, Intel Xeon, Intel Xeon 6975P-C).", "search for forms and paths on the learned potential PET-MAD, 19 runs (239 to 323 atoms): 2 to 19,724 s each on 8 vCPUs (AMD EPYC, AMD EPYC 9755, Intel Xeon).", "r²SCAN relaxations of forms, paths and saddles in the DFT code, 24 runs (323 atoms): 14 to 919 s each on one H100.", "force constants on the learned potential PET-MAD, from which DFT's optimiser starts, 2 runs (323 atoms): 125 to 173 s each on 8 vCPUs (AMD EPYC 9755).", "r²SCAN single point, with a search for lower electronic states, in the DFT code, 16 runs (239 to 323 atoms): 27 to 191 s each on one H100.", "HSE06 stresses of the perfect crystal, for its lattice, in the DFT code (12 atoms): 42 s on 16 vCPUs (AMD EPYC).", "HSE06 single point, with a search for lower electronic states, in the DFT code, 5 runs (239 to 323 atoms): 88 to 520 s each on one H100.", "r²SCAN electronic permittivity of the perfect crystal (12 atoms): 29 s on 16 vCPUs (AMD EPYC).", "DD-PBE0 stresses of the perfect crystal, for its lattice, in the DFT code (12 atoms): 34 s on 16 vCPUs (AMD EPYC).", "DD-PBE0 single point, with a search for lower electronic states, in the DFT code, 5 runs (239 to 323 atoms): 112 to 548 s each on one H100.", "PBEsol stresses of the perfect crystal, for its lattice, in the DFT code (12 atoms): 10 s on 16 vCPUs (AMD EPYC).", "PBEsol single point, with a search for lower electronic states, in the DFT code, 5 runs (239 to 323 atoms): 18 to 198 s each on one H100.", "r²SCAN single point, with a search for lower electronic states, in the DFT code (324 atoms): 44 s on one H200.", "HSE06 single point, with a search for lower electronic states, in the DFT code, 2 runs (240 to 324 atoms): 86 to 144 s each on one H200.", "DD-PBE0 single point, with a search for lower electronic states, in the DFT code, 2 runs (240 to 324 atoms): 99 to 169 s each on one H200.", "PBEsol single point, with a search for lower electronic states, in the DFT code, 2 runs (240 to 324 atoms): 21 to 27 s each on one H200.", "r²SCAN band edges of the perfect crystal (12 atoms): 5 s on 16 vCPUs (AMD EPYC).", "HSE06 band edges of the perfect crystal (12 atoms): 14 s on 16 vCPUs (AMD EPYC).", "DD-PBE0 band edges of the perfect crystal (12 atoms): 16 s on 16 vCPUs (AMD EPYC).", "PBEsol band edges of the perfect crystal (12 atoms): 4 s on 16 vCPUs (AMD EPYC).", "r²SCAN relaxations of forms, paths and saddles in the DFT code, 4 runs (239 atoms): 866 to 2,949 s each on 16 vCPUs (Intel Xeon)."]}